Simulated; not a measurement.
{"formula": "BaLuCo4O7", "space_group": "Cc", "property": "effective masses", "method": {"name": "r²SCAN+U without spin–orbit coupling or phonons, as the bare bands' conductivity masses, averaged over each edge's carriers at 300 K", "program": "The DFT code and BoltzTraP2 26.3.1"}, "notes": ["A carrier's mass is the harmonic mean over directions.", "The distance to the next band is the least at one k-point, among the states within 0.1 eV of the edge.", "r²SCAN puts lutetium's filled 4f level too high, so it may form the valence top here or mix into it, where a real crystal's doesn't.", "The moments are held in their order, which a real crystal may have lost at 300 K. Another order, even of nearly the same energy, can halve or double a heavy mass.", "Values are capped at 50 mₑ. A heavier mass is only rough, and the interpolation's noise can make it far too light.", "These masses can depend strongly on the U, and with the same U two codes differed by a quarter in one of our tests. Real carriers in such a crystal may hop as small polarons, which are left out.", "The remaining notes are on the crystal's structure and ground state.", "In our tests on oxides, the gap in r²SCAN with a U missed measured ones by 0.5 eV on average, and was about as often too wide as too narrow.", "r²SCAN+U can choose the wrong magnetic order, or give one to a crystal that really has none.", "With a U, an order of the d orbitals can distort a crystal far more than it really does."], "caution": "Some of these results are doubtful; see the notes after them.", "structure": {"cell": {"a": 6.271, "b": 10.834, "c": 10.236, "beta": 90.03}, "sites": [["Ba", "4a", 0, 0.1665, 0], ["Lu", "4a", 0.0094, 0.1685, 0.3771], ["Co", "4a", 0.0069, 0.4961, 0.4386], ["Co", "4a", 0.2592, 0.0925, 0.6861], ["Co", "4a", 0.2742, 0.4218, 0.1847], ["Co", "4a", 0.4911, 0.172, 0.1853], ["O", "4a", 0.0036, 0.4975, 0.2441], ["O", "4a", 0.0386, 0.0037, 0.2446], ["O", "4a", 0.2693, 0.2639, 0.2728], ["O", "4a", 0.2758, 0.1037, 0.5032], ["O", "4a", 0.276, 0.259, 0.7315], ["O", "4a", 0.2849, 0.4435, 0.9954], ["O", "4a", 0.4365, 0.1701, 0.998]], "relaxed_in": "r²SCAN+U (U = 2.3 eV on Co)", "starting_structure": "a calculated one from the Materials Project"}, "values": {"electron_mass_mₑ": 35, "electron_masses_by_direction_mₑ": {"at 3° from the normal to the bc plane": 13, "at 3° from c": "over 50", "along b": "over 50"}, "electron_density_of_states_mass_mₑ": 17, "effective_density_of_conduction_states_at_300_K_per_cm3": 1.8e+21, "distance_to_the_next_conduction_band_of_its_spin_eV": 0.0, "hole_mass_mₑ": 8.7, "hole_masses_by_direction_mₑ": {"at 6° from c": 6.1, "at 6° from the normal to the bc plane": 8.0, "along b": 19}, "hole_density_of_states_mass_mₑ": 5.5, "effective_density_of_valence_states_at_300_K_per_cm3": 3.2e+20, "distance_to_the_next_valence_band_of_its_spin_eV": 0.0}, "ground_state": {"method": "r²SCAN+U", "program": "dft", "energy_above_hull_meV_per_atom": 0, "magnetic_order": "antiferromagnetic"}, "notes_on_the_results": {"notes": ["Electrons: 13.0 mₑ at 3° from the normal to the bc plane, 150 at 3° from c and 550 along b, with a harmonic mean of 35.1. Their density-of-states mass, with all bands and valleys, is 17.0 mₑ. At the edge's own wavevector, the next band of its spin lies 0.03 eV higher. Among the states within 0.1 eV of the edge, that vertical distance falls to zero.", "The gap of these bands, 0.98 eV, is well under HSE06's, 2.03, but HSE06 can overstate the gaps of such compounds, so either may be the nearer.", "The magnetic cell is twice as large as the crystal's primitive cell. That folds the bands, so the next band can be the same one, brought from another wavevector.", "The remaining notes are on the crystal's structure and ground state.", "The crystal's relaxation began in space group P6_3mc with 26 atoms in the primitive cell, and didn't keep that symmetry."], "on_the_method": {"known_error": "We have no test on magnets or on bands as narrow as its electrons' and holes', whose masses depend strongly on the functional and the U, and whose real carriers often hop as small polarons."}}, "run_times": {"this_property": ["r²SCAN+U single point with band energies, 7 runs (52 atoms, 54 k-points, spin-polarised): from 2.2 min (bands at 30 k-points) to 15 min (bands at 160 k-points) on 16 vCPUs, summing to 56 min.", "BoltzTraP2, band interpolation and Boltzmann transport (52 atoms, 28 bands, 140 irreducible k-points): 11 s on 4 vCPUs (Intel Xeon).", "Together these used 15 vCPU-hours."]}}